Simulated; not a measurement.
{"material": "amorphous SiO₂/largely crystalline HfO₂ with an oxide layer of 50% Sn and 50% W, at 10.9×10¹⁴ cations/cm²", "family": "thinner and thicker dipole layers between amorphous silica and largely crystalline hafnia", "design": {"dopant": "W", "codopant": "Sn", "share": 50, "cations": 12}, "added_cations_1e14_per_cm2": {"Sn": 5.44, "W": 5.44}, "method": "Learned potentials made this structure. NEP89 quenched the two films, and PET-MAD relaxed them, and then, with every mass set to 25 u, melted the middle of the stack at 5000 K, held it at 3200 K for 4.5 ps, cooled it to 1400 K in 9 ps and then to 100 K, and relaxed it. r²SCAN at 500 eV (PAW, Γ point, dipole correction) then relaxed it for up to 12 steps, towards 0.12 eV/Å. Atoms tagged 0 stayed where the potentials put them, and those tagged 2 moved as one body. The undoped stacks' and crystalline oxides' values were calculated beforehand in the DFT code, with the same PAW files. A threshold shift is the vacuum step of a blank, which is the same stack with a layer of HfO₂, less this stack's. The blank's layer has as many cations as this one. What HSE06 adds to the blank is taken from a blank with eight. No cell was tested for whether bonds still join the silica to the hafnia.", "check_against_measurements": "At this dose the method failed its check. With La, Al and Y, mean shifts from the blank were 0.37 V off, where predicting no shift gives 0.29, though the three came out in the measured order. From the stack with no layer, which wasn't the check's zero, they were 0.20 V off. The measured values were interpolated or scaled from other doses, and the other elements and quantities are unchecked at this one. No measured shift was compared for Sn. No measured shift was compared for W.", "limits": "There is no silicon channel, gate metal or fixed charge, and the layer was put at the interface by hand. The potentials have no explicit long-range electrostatics. PET-MAD's energies favour large dipoles more than r²SCAN's do, so it probably exaggerates differences between layers. The slab's free faces can set its gap. The melt's height is fixed by an assumed volume for each oxide, which the added thickness mostly repeats.", "note": "This is one small glass. Its step scatters from glass to glass by 0.6 to 1.2 V, depending on the layer, so only the mean of many is a prediction. A state's shares are as the DFT code divides it among the atoms, and another division would give other shares.", "zero_of_the_shifts": "The blank only adds HfO₂ to HfO₂, which should shift nothing, yet its vacuum step lies 0.41 ± 0.05 V from that of the stack with no layer, for an unknown cause. So the zero of these shifts is unsure by about that much, and those from the blank were mostly more negative than the measured ones.", "threshold_shift_of_all_cells_V": {"mean": -0.424, "standard_error": 0.084, "cells": 115, "mean_from_the_stack_with_no_layer": -0.031}, "r2SCAN": {"vacuum_step_hafnia_less_silica_eV": -0.426, "slab_gap_eV": 2.331, "highest_filled_state_shares": {"O": 0.95, "Si": 0.0, "Hf": 0.05, "Sn": 0.0, "W": 0.0}, "lowest_empty_state_shares": {"O": 0.4, "Si": 0.0, "Hf": 0.04, "Sn": 0.03, "W": 0.53}, "threshold_shift_V": -1.413, "largest_force_left_eV_per_angstrom": 0.126, "dopants": {"Sn": {"effective_coordination_number": 4.95, "oxygen_bond_angstrom": 2.017, "share_of_its_oxygens_on_Si": 0.2, "share_of_its_oxygens_on_Hf": 0.53}, "W": {"effective_coordination_number": 4.36, "oxygen_bond_angstrom": 1.817, "share_of_its_oxygens_on_Si": 0.0, "share_of_its_oxygens_on_Hf": 0.58}}, "Si_O_Si_bridges": 45, "oxygens_on_one_Si": 6, "O_O_bonds": 0}, "structure_from_the_learned_potentials": {"cell_angstrom": [10.5, 10.5, 32.0], "elements": "O O O O O Si Si O O O O O O O Si O O Si O O O Si Si Si Si O O Si O O O Si O Si O O O O O O O Si O O O Si O Si O O Si Si O O Si O Si O O Si Si O O O Si O Si O O Si O Si O O O O Hf Hf O Hf Hf O O O O O O O O Hf O O Hf Hf O Hf O Hf Hf O O O Hf O Hf Hf O Hf O Hf O O O O Hf O Hf Hf O Hf O Hf O Hf O O O O O O O O O O O O O O O Hf Hf Hf O O Sn O W O Sn Sn W O W Sn O W O O O O O O W Sn O O O O O O O O O O W O O O O O Sn O O O O O", "tags": "000100001100000111100001011101001111100100100110101111101101001110011110211212212211111222212122211111211222112122121222111211122212112221212112111111111111111111111111111111111111111111", "positions_angstrom": [[8.595, 2.858, 5.28], [7.49, 2.323, 7.591], [4.572, 2.184, 7.875], [5.294, 6.555, 11.889], [8.938, 7.068, 8.532], [7.246, 3.088, 6.182], [4.482, 1.883, 6.286], [7.182, 4.684, 6.464], [7.76, 3.066, 11.77], [4.638, 0.09, 9.609], [0.291, 10.341, 7.945], [3.583, 8.041, 5.828], [9.866, 8.601, 6.239], [5.073, 6.066, 6.393], [10.054, 2.414, 5.883], [9.89, 4.557, 11.712], [1.781, 3.876, 11.609], [4.675, 1.688, 9.412], [3.413, 2.338, 10.197], [5.875, 2.416, 5.602], [7.478, 7.368, 6.43], [3.532, 6.531, 6.433], [8.811, 2.454, 8.513], [4.423, 7.916, 11.754], [6.568, 6.095, 6.967], [8.746, 3.779, 9.432], [2.146, 10.019, 10.304], [4.356, 2.454, 13.368], [2.935, 6.519, 7.953], [3.487, 4.924, 9.961], [10.207, 0.818, 5.545], [3.209, 9.513, 6.416], [5.744, 1.739, 12.886], [1.606, 7.83, 13.026], [0.894, 9.155, 12.44], [4.28, 3.748, 12.31], [8.969, 1.147, 9.408], [2.65, 5.409, 5.619], [6.499, 6.269, 8.588], [6.017, 2.162, 10.184], [4.184, 0.282, 6.041], [2.167, 3.931, 6.16], [1.012, 5.599, 9.77], [8.343, 9.506, 8.057], [10.048, 2.59, 7.493], [7.646, 6.869, 9.576], [2.685, 2.421, 17.24], [9.527, 10.202, 8.955], [7.836, 5.775, 10.826], [0.786, 3.398, 5.456], [3.334, 3.717, 11.024], [0.794, 10.119, 11.164], [10.045, 9.498, 10.298], [3.892, 8.094, 10.233], [0.814, 5.207, 11.343], [2.064, 4.099, 7.794], [3.447, 9.494, 9.559], [3.05, 1.523, 13.075], [1.741, 9.798, 5.821], [8.503, 4.24, 10.952], [8.673, 8.107, 7.263], [3.147, 9.31, 8.018], [1.12, 6.471, 12.26], [5.447, 9.156, 12.03], [7.021, 9.239, 11.605], [3.262, 2.797, 5.755], [2.335, 5.307, 8.865], [7.23, 8.287, 10.261], [7.414, 0.304, 11.503], [6.733, 1.797, 11.608], [7.849, 8.405, 12.746], [0.245, 10.005, 6.355], [3.986, 2.727, 26.653], [1.368, 4.861, 16.855], [4.902, 8.691, 20.678], [1.545, 2.726, 26.713], [1.492, 1.143, 18.213], [2.694, 4.476, 26.288], [9.194, 7.975, 24.699], [3.907, 3.265, 18.894], [0.106, 6.225, 25.189], [9.235, 9.731, 26.649], [2.087, 4.817, 22.009], [2.828, 2.486, 22.375], [1.373, 3.557, 14.386], [0.001, 2.794, 23.0], [9.14, 3.471, 15.062], [9.234, 2.73, 26.652], [6.793, 2.728, 26.706], [2.693, 0.976, 26.287], [6.474, 0.978, 24.888], [10.184, 8.012, 20.788], [7.94, 4.477, 26.28], [1.275, 2.85, 21.092], [1.544, 9.724, 26.712], [0.107, 2.727, 25.183], [9.197, 0.984, 24.695], [9.302, 0.925, 22.572], [4.174, 0.99, 22.57], [1.689, 7.368, 17.24], [5.256, 2.852, 23.057], [8.453, 5.792, 19.44], [2.693, 7.974, 26.289], [9.478, 6.349, 15.687], [1.111, 9.554, 21.438], [5.355, 6.228, 25.179], [6.47, 4.478, 24.889], [7.941, 7.977, 26.281], [4.702, 6.242, 22.88], [0.261, 8.377, 16.172], [3.946, 0.978, 24.701], [0.371, 0.975, 21.21], [6.794, 6.228, 26.705], [3.987, 9.73, 26.659], [4.072, 8.161, 22.413], [3.945, 7.982, 24.702], [0.85, 6.2, 21.391], [7.943, 0.978, 26.279], [1.222, 0.977, 24.897], [0.109, 9.725, 25.182], [0.449, 6.155, 19.27], [6.576, 3.06, 21.313], [7.753, 2.713, 19.76], [5.356, 2.727, 25.18], [3.621, 5.653, 15.142], [3.069, 7.002, 19.225], [1.742, 9.798, 19.469], [1.22, 4.478, 24.902], [1.546, 6.225, 26.72], [3.989, 6.228, 26.656], [2.123, 7.681, 21.847], [6.794, 9.728, 26.707], [7.554, 8.256, 19.896], [9.476, 8.093, 17.84], [9.191, 4.484, 24.697], [3.942, 4.482, 24.699], [9.235, 6.227, 26.66], [4.766, 3.939, 20.645], [1.222, 7.972, 24.9], [9.193, 3.786, 19.139], [5.355, 9.729, 25.183], [2.921, 8.766, 18.166], [5.231, 9.731, 23.099], [6.471, 7.979, 24.89], [6.44, 9.918, 20.472], [4.519, 7.737, 17.081], [8.404, 4.946, 15.658], [10.455, 9.778, 23.075], [3.922, 4.379, 22.561], [1.152, 2.155, 13.076], [9.038, 7.454, 19.44], [6.496, 5.457, 16.321], [2.021, 5.753, 18.316], [9.044, 4.315, 22.69], [5.535, 0.049, 15.708], [4.999, 6.426, 15.979], [4.369, 2.988, 14.883], [9.945, 1.375, 13.883], [2.69, 1.873, 19.767], [8.011, 10.447, 21.502], [3.204, 7.947, 12.801], [8.526, 4.31, 17.364], [5.668, 0.655, 17.304], [6.846, 6.748, 13.06], [1.187, 7.815, 14.557], [7.983, 2.491, 22.669], [0.234, 2.494, 19.129], [10.182, 4.305, 20.924], [3.811, 4.925, 17.615], [7.58, 5.213, 13.916], [1.513, 9.845, 16.956], [5.469, 1.151, 20.989], [4.118, 10.448, 18.002], [7.367, 4.834, 21.801], [9.278, 1.193, 15.583], [10.209, 6.022, 22.968], [9.456, 9.889, 15.653], [5.709, 7.373, 14.642], [2.833, 10.044, 22.269], [10.492, 1.628, 16.783], [2.759, 3.824, 15.752], [5.384, 2.408, 17.778], [2.173, 4.334, 19.537], [0.567, 1.174, 11.492], [7.65, 1.432, 16.249], [6.784, 10.327, 18.483]]}, "structure_after_r2SCAN": {"cell_angstrom": [10.5, 10.5, 32.0], "elements": "O O O O O Si Si O O O O O O O Si O O Si O O O Si Si Si Si O O Si O O O Si O Si O O O O O O O Si O O O Si O Si O O Si Si O O Si O Si O O Si Si O O O Si O Si O O Si O Si O O O O Hf Hf O Hf Hf O O O O O O O O Hf O O Hf Hf O Hf O Hf Hf O O O Hf O Hf Hf O Hf O Hf O O O O Hf O Hf Hf O Hf O Hf O Hf O O O O O O O O O O O O O O O Hf Hf Hf O O Sn O W O Sn Sn W O W Sn O W O O O O O O W Sn O O O O O O O O O O W O O O O O Sn O O O O O", "tags": "000100001100000111100001011101001111100100100110101111101101001110011110211212212211111222212122211111211222112122121222111211122212112221212112111111111111111111111111111111111111111111", "positions_angstrom": [[8.595, 2.858, 5.28], [7.49, 2.323, 7.591], [4.572, 2.184, 7.875], [5.425, 6.563, 12.068], [8.938, 7.068, 8.532], [7.246, 3.088, 6.182], [4.482, 1.883, 6.286], [7.182, 4.684, 6.464], [7.805, 3.033, 11.746], [4.662, 0.062, 9.591], [0.291, 10.341, 7.945], [3.583, 8.041, 5.828], [9.866, 8.601, 6.239], [5.073, 6.066, 6.393], [10.054, 2.414, 5.883], [9.927, 4.526, 11.717], [1.816, 3.821, 11.624], [4.716, 1.656, 9.401], [3.468, 2.309, 10.204], [5.875, 2.416, 5.602], [7.478, 7.368, 6.43], [3.532, 6.531, 6.433], [8.811, 2.454, 8.513], [4.535, 7.894, 11.765], [6.568, 6.095, 6.967], [8.786, 3.774, 9.422], [2.194, 9.897, 10.351], [4.441, 2.329, 13.306], [2.935, 6.519, 7.953], [3.493, 4.899, 9.962], [10.207, 0.818, 5.545], [3.209, 9.513, 6.416], [5.811, 1.635, 12.795], [1.695, 7.785, 13.058], [0.883, 9.041, 12.446], [4.32, 3.675, 12.315], [8.982, 1.15, 9.41], [2.65, 5.409, 5.619], [6.499, 6.269, 8.588], [6.092, 2.103, 10.131], [4.184, 0.282, 6.041], [2.167, 3.931, 6.16], [1.046, 5.605, 9.818], [8.343, 9.506, 8.057], [10.048, 2.59, 7.493], [7.663, 6.837, 9.589], [3.227, 2.385, 17.438], [9.527, 10.202, 8.955], [7.879, 5.733, 10.794], [0.786, 3.398, 5.456], [3.37, 3.685, 11.026], [0.824, 10.034, 11.185], [10.069, 9.483, 10.284], [4.044, 8.052, 10.218], [0.858, 5.173, 11.389], [2.064, 4.099, 7.794], [3.5, 9.435, 9.563], [3.134, 1.399, 13.015], [1.741, 9.798, 5.821], [8.541, 4.229, 10.943], [8.673, 8.107, 7.263], [3.147, 9.31, 8.018], [1.191, 6.385, 12.367], [5.512, 9.165, 12.052], [7.093, 9.192, 11.644], [3.262, 2.797, 5.755], [2.335, 5.307, 8.865], [7.282, 8.249, 10.299], [7.517, 0.247, 11.474], [6.823, 1.732, 11.548], [7.879, 8.387, 12.828], [0.245, 10.005, 6.355], [4.645, 2.583, 26.962], [1.846, 4.664, 17.087], [5.552, 8.476, 21.039], [2.203, 2.582, 27.023], [2.032, 1.076, 18.437], [3.353, 4.331, 26.597], [9.853, 7.831, 25.008], [4.465, 3.23, 19.145], [0.764, 6.081, 25.498], [9.894, 9.586, 26.958], [2.728, 4.676, 22.271], [3.458, 2.332, 22.619], [1.618, 3.459, 14.428], [0.641, 2.66, 23.31], [9.444, 3.514, 15.242], [9.893, 2.586, 26.961], [7.452, 2.584, 27.016], [3.352, 0.831, 26.596], [7.132, 0.834, 25.197], [10.864, 7.837, 20.968], [8.599, 4.333, 26.59], [1.876, 2.694, 21.375], [2.203, 9.58, 27.021], [0.766, 2.583, 25.492], [9.855, 0.84, 25.005], [9.949, 0.776, 22.886], [4.815, 0.846, 22.898], [2.173, 7.189, 17.346], [5.884, 2.724, 23.353], [8.908, 5.68, 19.896], [3.352, 7.83, 26.598], [9.946, 6.377, 15.806], [1.75, 9.408, 21.715], [6.014, 6.084, 25.488], [7.128, 4.334, 25.199], [8.599, 7.832, 26.59], [5.302, 6.082, 23.178], [0.668, 8.199, 16.369], [4.605, 0.834, 25.011], [0.982, 0.849, 21.503], [7.452, 6.084, 27.014], [4.645, 9.586, 26.968], [4.672, 8.002, 22.754], [4.604, 7.837, 25.011], [1.492, 6.053, 21.639], [8.602, 0.834, 26.588], [1.881, 0.832, 25.207], [0.768, 9.581, 25.492], [0.83, 5.853, 19.407], [7.203, 2.977, 21.579], [8.328, 2.788, 19.964], [6.015, 2.583, 25.489], [4.02, 5.342, 15.495], [3.233, 6.996, 19.567], [2.276, 9.77, 19.724], [1.879, 4.334, 25.211], [2.205, 6.081, 27.029], [4.648, 6.084, 26.965], [2.717, 7.538, 22.215], [7.453, 9.584, 27.016], [8.196, 8.206, 20.196], [9.965, 7.862, 18.071], [9.85, 4.339, 25.006], [4.601, 4.337, 25.008], [9.894, 6.083, 26.97], [5.356, 3.804, 20.907], [1.88, 7.828, 25.209], [9.823, 3.796, 19.356], [6.014, 9.584, 25.493], [3.288, 8.671, 18.357], [5.866, 9.589, 23.403], [7.13, 7.834, 25.199], [7.037, 9.763, 20.886], [4.941, 7.596, 17.464], [8.818, 4.999, 15.875], [11.135, 9.633, 23.361], [4.541, 4.225, 22.868], [1.271, 2.077, 13.104], [9.597, 7.293, 19.721], [6.916, 5.353, 16.628], [2.464, 5.625, 18.527], [9.681, 4.176, 22.996], [6.238, -0.098, 16.051], [5.314, 6.186, 16.434], [4.528, 2.734, 14.852], [10.176, 1.308, 14.079], [3.275, 1.81, 19.96], [8.652, 10.26, 21.854], [3.266, 7.931, 12.739], [9.175, 4.481, 17.591], [6.145, 0.506, 17.65], [6.883, 6.788, 13.37], [1.457, 7.842, 14.625], [8.637, 2.339, 22.875], [0.771, 2.356, 19.347], [10.792, 4.143, 21.211], [4.368, 5.026, 18.011], [7.928, 5.396, 14.159], [1.911, 9.703, 17.212], [6.126, 1.022, 21.328], [4.523, 10.34, 18.177], [7.951, 4.707, 22.229], [9.758, 1.082, 15.855], [10.885, 5.872, 23.233], [9.909, 9.793, 15.941], [5.834, 7.204, 15.011], [3.482, 9.92, 22.499], [11.117, 1.581, 16.867], [2.996, 3.572, 15.814], [5.889, 2.286, 18.047], [2.709, 4.253, 19.781], [0.608, 1.088, 11.551], [8.242, 1.403, 16.68], [7.217, 10.209, 18.865]]}, "run_times": ["melt and quench of 2 cells with the learned potential PET-MAD, 64 runs (186 atoms): 2,515 to 9,291 s each on 4 vCPUs (AMD EPYC, Intel Xeon).", "r²SCAN relaxation, 127 runs (186 atoms): 167 to 864 s each on 16 vCPUs (AMD EPYC, Intel Xeon).", "HSE06 single point, 4 runs (186 atoms): 613 to 890 s each on 16 vCPUs (AMD EPYC)."]}